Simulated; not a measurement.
{"formula": "Ba10Bi7Sb3O30", "space_group": "P-1", "property": "point defect", "of": {"defect": "F on O's site", "site": ["O", "2i", 0.3711, 0.5729, 0.1238]}, "method": {"name": "HSE06 supercell at one k-point, with the atoms held where r²SCAN left them after a search in PBEsol, and corrected for its size", "program": "VASP 6.6.1, with our DFT code for the band gap and the permittivities, and pydefect 0.10.1 for the correction"}, "notes": ["Charges from +1 to −1 were calculated, in a supercell of 100 atoms whose images lie 10.5 Å apart. There, at one mean-value k-point, away from Γ, VASP relaxed 13 defect structures with PBEsol, and then, with r²SCAN, the best at each charge that the defect held. A relaxation stops, often at its first step in the second functional, once it is predicted to gain under 4 meV more in the first or 8 meV in the second, and that gain is counted. One that runs out of steps may have up to 50 meV left. The size correction (after Kumagai and Oba) uses a static permittivity of 29 to 35 by axis. Of three sites it is on the one that is lowest at a charge of +1, by 0.06 and 0.13 eV in PBEsol. Its other charges were started only there, and on another site its levels may differ. Of the 15 sites that O has, only three were calculated.", "Only the nearest neighbours are listed, so longer bonds may be left out."], "caution": "Some of these results are doubtful; see the notes after them.", "values": {"host_band_gap_eV": 1.45, "stable_charges": null, "transition_levels": [{"charges": "+1/-1", "above_valence_band_eV": null, "below_conduction_band_eV": null}]}, "structure": {"cell": {"a": 6.1, "b": 10.535, "c": 13.719, "alpha": 74.85, "beta": 76.59, "gamma": 73.22}, "sites": [["Ba", "2i", 0.0001, 0.25, 0.7437], ["Ba", "2i", 0.204, 0.1497, 0.4513], ["Ba", "2i", 0.2004, 0.6545, 0.945], ["Ba", "2i", 0.3946, 0.0508, 0.1533], ["Ba", "2i", 0.4054, 0.553, 0.6477], ["Bi", "1a", 0, 0, 0], ["Bi", "2i", 0.1951, 0.3995, 0.2023], ["Bi", "2i", 0.3973, 0.8006, 0.4022], ["Bi", "2i", 0.399, 0.3007, 0.8996], ["Sb", "1g", 0, 0.5, 0.5], ["Sb", "2i", 0.1989, 0.9017, 0.6993], ["O", "2i", -0.0101, 0.7774, 0.7216], ["O", "2i", 0.0548, 0.9415, 0.352], ["O", "2i", 0.0799, 0.9306, 0.8433], ["O", "2i", 0.118, 0.4745, 0.3561], ["O", "2i", 0.1486, 0.4739, 0.8412], ["O", "2i", 0.1622, 0.1796, 0.9225], ["O", "2i", 0.1994, 0.6306, 0.4775], ["O", "2i", 0.2741, 0.3312, 0.0514], ["O", "2i", 0.2601, 0.3455, 0.548], ["O", "2i", 0.3183, 0.8732, 0.5558], ["O", "2i", 0.3493, 0.8711, 0.043], ["O", "2i", 0.3711, 0.5729, 0.1238], ["O", "2i", 0.4032, 0.03, 0.6754], ["O", "2i", 0.4523, 0.7458, 0.7496], ["O", "2i", 0.4759, 0.7319, 0.2515]], "relaxed_in": "r²SCAN", "starting_structure": "a guess, made by putting other elements into another crystal's structure, and relaxing or resizing it with learned potentials"}, "ground_state": {"method": "r²SCAN", "program": "our DFT code", "energy_above_hull_meV_per_atom": 2, "magnetic_order": "none"}, "notes_on_the_results": {"notes": ["VASP then ran HSE06 on two of the defect's structures and on the perfect cell, with the atoms held. Those are the states that were stable in r²SCAN or might become so, and the hybrid hasn't tested any other charge. The valence-band top is the perfect cell's highest level, moved by r²SCAN's step from its k-point to the true top, and the gap of 1.5 eV is HSE06's by our DFT code. These values leave out spin–orbit coupling, which narrows the ground state's gap by 0.10 eV.", "As the Fermi level rises through the gap, the defect's charge seems to go from +1 to −1. (+1/−1) isn't settled: at a charge of 0, not every starting structure settled in the search for a distortion that traps its electron. Whatever that state's energy, the charges +1 and −1 cross 0.79 eV above the valence-band top and 0.66 eV below the conduction-band bottom, so the donor level is at least that deep. The charge of −1 may not be stable at all, since the state at a charge of 0 may lie lower.", "Counting from the valence-band top, the study from r²SCAN's energies, in the same gap, has (+1/−1) unsettled at 0.92 eV.", "At a charge of +1, it has 2 Bi at 2.27 to 2.46 Å and 1 Ba at 2.70 Å, where O had 2 Bi at 2.12 to 2.28 Å and 1 Ba at 2.72 Å. At a charge of −1, it has 2 Bi at 2.34 to 2.46 Å and 1 Ba at 2.62 Å, where O had 2 Bi at 2.12 to 2.28 Å and 1 Ba at 2.72 Å, and lies 0.3 Å off the site.", "Not every starting structure settled in the search for a distortion that traps an electron at a charge of +1, so a lower state at a charge of 0 may have been missed.", "The remaining notes are on the crystal's structure and ground state.", "At its size, the gap in r²SCAN is typically 20 to 40% too narrow, by our tests, and can be under half the real one."], "on_the_method": {"known_error": "Twenty donors' levels were 0.13 eV from measured ones on average, but the eight deeper than 0.1 eV were 0.3 off and the worst 1.2."}}, "run_times": {"this_property": ["Our DFT code, r²SCAN single point (50 atoms, 16 k-points): 26 s on 16 vCPUs (Intel Xeon).", "Our DFT code, HSE06 single point with band energies (50 atoms, 8 k-points, bands at 6 k-points): 12 min on 32 vCPUs (Intel Xeon).", "Our DFT code, r²SCAN single point with band energies (50 atoms, 30 k-points, bands at 4 k-points): 21 s on 16 vCPUs (AMD EPYC).", "Our DFT code, r²SCAN DFPT Γ-point phonons, permittivity and Born charges with their ground state (50 atoms, 30 k-points, further k-points of its own for the field's response): 12 min on 16 vCPUs (AMD EPYC).", "pydefect, finite-size charge corrections, 14 runs: 2 to 4 s each on 4 vCPUs (Intel Xeon), summing to 35 s.", "Its runs, timed or not, include those on the perfect crystal, and the semilocal search for the defect's structures."]}}